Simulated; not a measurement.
{"material": "amorphous SiO₂/largely crystalline HfO₂ with an oxide layer of 75% Ca and 25% Ti", "family": "dipole layers between amorphous silica and largely crystalline hafnia", "design": {"dopant": "Ti", "codopant": "Ca", "share": 75}, "added_cations_1e14_per_cm2": {"Ca": 5.44, "Ti": 1.81}, "method": "Learned potentials made this structure. NEP89 quenched the two films, and PET-MAD relaxed them, and then, with every mass set to 25 u, melted the middle of the stack at 5000 K, held it at 3200 K for 4.5 ps, cooled it to 1400 K in 9 ps and then to 100 K, and relaxed it. r²SCAN at 500 eV (PAW, Γ point, dipole correction) then relaxed it for up to 12 steps, towards 0.12 eV/Å. Atoms tagged 0 stayed where the potentials put them, and those tagged 2 moved as one body. The undoped stacks' and crystalline oxides' values were calculated beforehand in the DFT code, with the same PAW files. A threshold shift is the vacuum step of a blank, which is the same stack with a layer of HfO₂, less this stack's.", "check_against_measurements": "This method missed its check: for six elements, differences between mean shifts were 0.32 V off, where 0.25 was allowed and predicting no change gives 0.44. That supports a large change's direction, and not its size. The other quantities are unchecked. No measured shift was compared for Ca. Measured with Ti alone, in other stacks: about +0.25 V for 1 nm of its oxide (Maeng et al., Applied Physics Letters 96, 082905, 2010).", "limits": "There is no silicon channel, gate metal or fixed charge, and the layer was put at the interface by hand. The potentials have no explicit long-range electrostatics. PET-MAD's energies favour large dipoles more than r²SCAN's do, so it probably exaggerates differences between layers. The slab's free faces can set its gap. The melt's height is fixed by an assumed volume for each oxide, which the added thickness mostly repeats.", "note": "This is one small glass. Its step scatters from glass to glass by 0.6 to 1.2 V, depending on the layer, so only the mean of many is a prediction. A state's shares are as the DFT code divides it among the atoms, and another division would give other shares.", "zero_of_the_shifts": "The blank only adds HfO₂ to HfO₂, which should shift nothing, yet its vacuum step lies 0.26 ± 0.05 V from that of the stack with no layer, for an unknown cause. So the zero of these shifts is unsure by about that much, and those from the blank were mostly more negative than the measured ones.", "threshold_shift_of_all_cells_V": {"mean": -0.563, "standard_error": 0.072, "cells": 128, "mean_from_the_stack_with_no_layer": -0.298}, "r2SCAN": {"vacuum_step_hafnia_less_silica_eV": -0.963, "slab_gap_eV": 3.541, "highest_filled_state_shares": {"Si": 0.03, "O": 0.95, "Hf": 0.01, "Ca": 0.01, "Ti": 0.0}, "lowest_empty_state_shares": {"Si": 0.02, "O": 0.2, "Hf": 0.01, "Ca": 0.0, "Ti": 0.78}, "threshold_shift_V": -0.284, "largest_force_left_eV_per_angstrom": 0.088, "dopants": {"Ca": {"effective_coordination_number": 5.19, "oxygen_bond_angstrom": 2.356, "share_of_its_oxygens_on_Si": 0.57, "share_of_its_oxygens_on_Hf": 0.5}, "Ti": {"effective_coordination_number": 4.18, "oxygen_bond_angstrom": 1.873, "share_of_its_oxygens_on_Si": 0.67, "share_of_its_oxygens_on_Hf": 0.33}}, "Si_O_Si_bridges": 40, "oxygens_on_one_Si": 16, "O_O_bonds": 0}, "structure_from_the_learned_potentials": {"cell_angstrom": [10.5, 10.5, 29.0], "elements": "Si O O O O O O Si O Si O O Si O Si Si O O O O O O O Si O Si Si Si O Si O O Si O Si O O O Si Si O O O O O O Si Si O O O O O O Si Si O O O O O Si Si O O O O Si O Si O Si Hf O O Hf O O Hf Hf Hf O O Hf O O Hf O O O O O O Hf Hf O O Hf O O O O O O O O Hf O O Hf O O Hf Hf O O Hf O O O O O O Hf O Hf O O O Hf O O O Hf Hf Hf Hf O O O O O Hf Hf O Ca Ca Ca O Ca O O Ti O O Ti O O Ca O O Ca", "tags": "111010101010111010011001010101100011111010010110000111001101001101000001211112221112221121212212111211121112221221221211222121111212212121212222111111111111111111", "positions_angstrom": [[7.424, 4.578, 12.235], [4.18, 9.515, 9.765], [2.802, 5.201, 14.21], [4.388, 4.452, 6.286], [8.556, 5.555, 12.793], [7.135, 4.186, 6.219], [3.958, 0.301, 11.766], [8.097, 5.47, 6.595], [7.47, 3.277, 13.242], [2.338, 1.19, 6.031], [5.958, 1.162, 10.013], [5.652, 2.505, 7.664], [5.334, 8.394, 9.672], [7.53, 6.628, 10.146], [8.198, 2.767, 14.64], [0.326, 8.301, 8.656], [1.335, 6.947, 12.774], [5.387, 7.601, 8.264], [7.51, 8.94, 7.197], [8.378, 8.232, 14.373], [4.512, 7.476, 13.403], [2.685, 3.723, 7.999], [7.8, 0.941, 7.788], [1.737, 2.927, 11.588], [9.202, 10.196, 5.642], [6.402, 0.438, 14.142], [0.176, 9.542, 5.973], [2.186, 5.582, 12.785], [9.549, 5.746, 5.894], [4.42, 0.58, 10.268], [1.269, 8.376, 9.923], [5.148, 8.707, 6.002], [6.307, 1.23, 8.436], [0.181, 9.492, 7.588], [4.816, 6.457, 12.18], [3.583, 4.312, 16.396], [9.288, 8.208, 9.249], [5.008, 7.406, 10.877], [7.349, 5.201, 9.355], [5.132, 10.328, 6.258], [5.988, 5.364, 12.315], [1.743, 5.409, 6.059], [5.978, 4.854, 8.5], [3.315, 2.93, 12.025], [0.517, 6.892, 7.866], [3.514, 1.646, 9.501], [3.941, 5.512, 15.35], [0.481, 6.482, 6.292], [0.49, 7.967, 5.506], [2.345, 2.781, 5.573], [3.814, 0.568, 5.713], [6.791, 9.084, 9.959], [3.424, 5.741, 11.748], [1.184, 4.418, 12.097], [2.765, 4.144, 6.428], [6.256, 7.944, 6.934], [7.6, 4.178, 10.613], [5.476, 5.213, 15.059], [8.501, 5.274, 8.17], [1.343, 2.325, 17.83], [6.557, 0.323, 5.596], [7.849, 10.387, 6.527], [8.622, 9.273, 13.206], [8.727, 8.463, 11.731], [1.267, 0.123, 5.401], [1.313, 2.776, 9.995], [5.297, 0.058, 7.884], [2.272, 2.344, 8.744], [1.971, 1.234, 7.614], [5.749, 4.013, 7.11], [7.004, 6.656, 6.315], [8.075, 8.174, 10.261], [9.808, 2.166, 23.164], [0.923, 0.254, 16.108], [7.044, 3.929, 19.873], [0.586, 5.758, 19.486], [9.216, 2.039, 17.953], [3.41, 3.915, 23.59], [1.968, 7.414, 22.068], [4.558, 5.663, 23.156], [2.769, 3.757, 18.08], [9.256, 9.358, 17.863], [1.642, 3.893, 19.939], [9.806, 5.666, 23.172], [5.808, 5.664, 21.571], [5.85, 0.413, 23.538], [0.156, 2.199, 19.408], [6.744, 2.128, 17.78], [8.658, 7.417, 23.599], [4.593, 7.174, 18.947], [8.662, 0.422, 23.598], [1.523, 0.449, 19.624], [8.659, 3.914, 23.594], [4.557, 9.161, 23.162], [0.195, 9.203, 19.471], [0.558, 9.159, 21.587], [5.234, 1.553, 13.839], [8.177, 7.528, 18.112], [9.703, 7.306, 19.439], [0.601, 3.917, 23.536], [4.379, 4.217, 19.187], [1.946, 5.789, 17.997], [1.3, 8.886, 17.836], [3.086, 9.162, 21.774], [9.475, 0.426, 19.829], [9.098, 6.869, 16.574], [2.963, 7.742, 17.889], [8.337, 2.167, 21.775], [0.602, 0.416, 23.537], [7.223, 7.416, 22.065], [9.739, 4.26, 19.017], [3.41, 7.414, 23.589], [9.809, 9.165, 23.174], [5.797, 5.576, 19.484], [8.336, 9.168, 21.787], [3.082, 5.664, 21.773], [0.671, 1.09, 14.336], [0.564, 2.165, 21.581], [7.074, 5.667, 17.903], [6.71, 0.292, 19.908], [0.556, 5.669, 21.585], [3.088, 2.163, 21.78], [5.851, 3.921, 23.537], [8.025, 3.731, 17.969], [3.41, 0.412, 23.593], [5.548, 9.008, 19.471], [3.619, 7.007, 15.991], [1.25, 1.602, 12.384], [2.558, 1.896, 14.658], [7.224, 0.417, 22.07], [1.755, 7.509, 19.959], [8.335, 5.667, 21.784], [5.85, 7.41, 23.533], [8.007, 0.437, 18.359], [7.221, 3.917, 22.065], [2.385, 0.396, 17.585], [4.557, 2.164, 23.169], [7.39, 10.35, 12.993], [5.811, 2.17, 21.586], [6.944, 7.398, 19.966], [0.6, 7.416, 23.546], [5.811, 9.16, 21.58], [1.972, 3.914, 22.064], [1.973, 0.413, 22.066], [5.634, 9.729, 14.882], [10.243, 8.692, 15.792], [7.625, 6.14, 14.95], [5.265, 2.117, 19.445], [3.802, 1.896, 17.686], [2.604, 8.715, 11.686], [2.897, 9.803, 13.829], [10.028, 10.018, 13.621], [3.488, 1.493, 13.186], [3.801, 9.666, 18.865], [7.93, 3.834, 15.85], [4.013, 8.828, 14.814], [6.777, 9.126, 17.895], [3.369, 9.378, 16.47], [10.131, 6.407, 11.534], [9.75, 2.435, 14.485], [7.37, 1.388, 15.097], [5.274, 2.812, 15.932]]}, "structure_after_r2SCAN": {"cell_angstrom": [10.5, 10.5, 29.0], "elements": "Si O O O O O O Si O Si O O Si O Si Si O O O O O O O Si O Si Si Si O Si O O Si O Si O O O Si Si O O O O O O Si Si O O O O O O Si Si O O O O O Si Si O O O O Si O Si O Si Hf O O Hf O O Hf Hf Hf O O Hf O O Hf O O O O O O Hf Hf O O Hf O O O O O O O O Hf O O Hf O O Hf Hf O O Hf O O O O O O Hf O Hf O O O Hf O O O Hf Hf Hf Hf O O O O O Hf Hf O Ca Ca Ca O Ca O O Ti O O Ti O O Ca O O Ca", "tags": "111010101010111010011001010101100011111010010110000111001101001101000001211112221112221121212212111211121112221221221211222121111212212121212222111111111111111111", "positions_angstrom": [[7.275, 4.492, 12.23], [4.149, 9.517, 9.725], [2.375, 5.089, 14.119], [4.388, 4.452, 6.286], [8.428, 5.392, 12.857], [7.135, 4.186, 6.219], [3.878, 0.262, 11.734], [8.097, 5.47, 6.595], [7.171, 3.155, 13.175], [2.338, 1.19, 6.031], [5.945, 1.146, 10.014], [5.652, 2.505, 7.664], [5.271, 8.369, 9.676], [7.512, 6.606, 10.133], [7.818, 2.657, 14.619], [0.326, 8.301, 8.656], [1.213, 6.907, 12.542], [5.387, 7.601, 8.264], [7.51, 8.94, 7.197], [7.939, 8.121, 14.284], [4.246, 7.429, 13.365], [2.685, 3.723, 7.999], [7.8, 0.941, 7.788], [1.484, 2.845, 11.532], [9.202, 10.196, 5.642], [6.025, 0.322, 14.132], [0.176, 9.542, 5.973], [1.991, 5.508, 12.629], [9.549, 5.746, 5.894], [4.395, 0.574, 10.26], [1.313, 8.447, 9.858], [5.148, 8.707, 6.002], [6.307, 1.23, 8.436], [0.181, 9.492, 7.588], [4.655, 6.412, 12.172], [3.001, 4.238, 16.377], [9.292, 8.197, 9.278], [4.884, 7.366, 10.862], [7.338, 5.187, 9.344], [5.132, 10.328, 6.258], [5.906, 5.404, 12.356], [1.743, 5.409, 6.059], [5.978, 4.854, 8.5], [3.03, 2.807, 12.038], [0.517, 6.892, 7.866], [3.521, 1.681, 9.511], [3.444, 5.391, 15.314], [0.481, 6.482, 6.292], [0.49, 7.967, 5.506], [2.345, 2.781, 5.573], [3.814, 0.568, 5.713], [6.73, 9.055, 9.942], [3.337, 5.581, 11.718], [0.965, 4.374, 11.93], [2.765, 4.144, 6.428], [6.256, 7.944, 6.934], [7.517, 4.156, 10.606], [4.969, 5.058, 15.03], [8.501, 5.274, 8.17], [0.664, 2.181, 17.768], [6.557, 0.323, 5.596], [7.849, 10.387, 6.527], [8.229, 9.2, 13.164], [8.563, 8.422, 11.728], [1.267, 0.123, 5.401], [1.208, 2.685, 9.918], [5.297, 0.058, 7.884], [2.272, 2.344, 8.744], [1.971, 1.234, 7.614], [5.749, 4.013, 7.11], [7.004, 6.656, 6.315], [8.026, 8.164, 10.221], [9.011, 2.022, 23.076], [0.413, 0.146, 16.007], [6.291, 3.787, 19.781], [-0.146, 5.631, 19.392], [8.508, 1.905, 17.892], [2.613, 3.771, 23.503], [1.17, 7.27, 21.981], [3.761, 5.519, 23.069], [2.066, 3.651, 17.998], [8.558, 9.229, 17.781], [0.897, 3.772, 19.843], [9.009, 5.521, 23.085], [5.011, 5.52, 21.484], [5.053, 0.269, 23.45], [-0.556, 2.067, 19.32], [6.046, 2.013, 17.648], [7.861, 7.272, 23.511], [3.858, 7.038, 18.873], [7.864, 0.278, 23.511], [0.798, 0.301, 19.554], [7.862, 3.77, 23.506], [3.76, 9.017, 23.075], [-0.516, 9.061, 19.379], [-0.24, 9.015, 21.499], [4.883, 1.466, 13.862], [7.461, 7.386, 18.029], [8.965, 7.172, 19.365], [-0.196, 3.773, 23.449], [3.625, 4.097, 19.155], [1.23, 5.666, 17.889], [0.627, 8.749, 17.739], [2.288, 9.018, 21.687], [8.748, 0.277, 19.746], [8.457, 6.746, 16.539], [2.28, 7.591, 17.77], [7.54, 2.022, 21.687], [-0.196, 0.271, 23.449], [6.426, 7.272, 21.978], [9.013, 4.132, 18.938], [2.613, 7.269, 23.502], [9.012, 9.021, 23.086], [5.066, 5.442, 19.396], [7.539, 9.024, 21.7], [2.285, 5.52, 21.686], [0.266, 1.042, 14.273], [-0.233, 2.02, 21.494], [6.362, 5.532, 17.82], [5.972, 0.157, 19.81], [-0.241, 5.524, 21.498], [2.292, 2.018, 21.693], [5.054, 3.776, 23.45], [7.331, 3.612, 17.882], [2.613, 0.268, 23.506], [4.832, 8.873, 19.386], [3.104, 6.892, 15.918], [0.905, 1.55, 12.319], [2.214, 1.766, 14.641], [6.427, 0.272, 21.983], [1.0, 7.367, 19.871], [7.538, 5.523, 21.696], [5.053, 7.266, 23.445], [7.302, 0.302, 18.28], [6.424, 3.773, 21.978], [1.755, 0.275, 17.555], [3.76, 2.02, 23.082], [6.929, 10.195, 12.927], [5.014, 2.026, 21.499], [6.196, 7.257, 19.876], [-0.197, 7.272, 23.459], [5.014, 9.016, 21.492], [1.175, 3.769, 21.977], [1.176, 0.268, 21.978], [5.224, 9.662, 14.934], [9.634, 8.636, 15.81], [7.138, 6.012, 14.846], [4.594, 2.023, 19.35], [3.128, 1.786, 17.633], [2.568, 8.669, 11.611], [2.609, 9.762, 13.718], [9.571, 10.011, 13.62], [3.152, 1.34, 13.164], [3.082, 9.524, 18.785], [7.454, 3.728, 15.789], [3.599, 8.751, 14.81], [6.066, 8.982, 17.815], [2.77, 9.251, 16.375], [9.889, 6.308, 11.546], [9.4, 2.416, 14.492], [7.08, 1.219, 15.036], [4.573, 2.634, 15.881]]}, "run_times": ["melt and quench of 2 cells with the learned potential PET-MAD, 64 runs (162 atoms): 3,599 to 6,695 s each on 4 vCPUs (AMD EPYC, Intel Xeon).", "r²SCAN relaxation, 128 runs (162 atoms): 122 to 796 s each on 16 vCPUs (AMD EPYC, Intel Xeon).", "HSE06 single point, 4 runs (162 atoms): 448 to 781 s each on 16 vCPUs (AMD EPYC, Intel Xeon)."]}